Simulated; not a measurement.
{"material": "amorphous SiO₂/largely crystalline HfO₂ with an oxide layer of 75% Mo and 25% Sc", "family": "dipole layers between amorphous silica and largely crystalline hafnia", "design": {"dopant": "Sc", "codopant": "Mo", "share": 75}, "added_cations_1e14_per_cm2": {"Mo": 5.44, "Sc": 1.81}, "method": "Learned potentials made this structure. NEP89 quenched the two films, and PET-MAD relaxed them, and then, with every mass set to 25 u, melted the middle of the stack at 5000 K, held it at 3200 K for 4.5 ps, cooled it to 1400 K in 9 ps and then to 100 K, and relaxed it. r²SCAN at 500 eV (PAW, Γ point, dipole correction) then relaxed it for up to 12 steps, towards 0.12 eV/Å. Atoms tagged 0 stayed where the potentials put them, and those tagged 2 moved as one body. The undoped stacks' and crystalline oxides' values were calculated beforehand in the DFT code, with the same PAW files. A threshold shift is the vacuum step of a blank, which is the same stack with a layer of HfO₂, less this stack's.", "check_against_measurements": "This method missed its check: for six elements, differences between mean shifts were 0.32 V off, where 0.25 was allowed and predicting no change gives 0.44. That supports a large change's direction, and not its size. The other quantities are unchecked. No measured shift was compared for Mo. Measured with Sc alone, in other stacks: −0.05 V for a whole film of its oxide, with fixed charge taken out (Adachi et al., ECS Transactions 11(4), 157, 2007).", "limits": "There is no silicon channel, gate metal or fixed charge, and the layer was put at the interface by hand. The potentials have no explicit long-range electrostatics. PET-MAD's energies favour large dipoles more than r²SCAN's do, so it probably exaggerates differences between layers. The slab's free faces can set its gap. The melt's height is fixed by an assumed volume for each oxide, which the added thickness mostly repeats.", "note": "This is one small glass. Its step scatters from glass to glass by 0.6 to 1.2 V, depending on the layer, so only the mean of many is a prediction. A state's shares are as the DFT code divides it among the atoms, and another division would give other shares.", "zero_of_the_shifts": "The blank only adds HfO₂ to HfO₂, which should shift nothing, yet its vacuum step lies 0.26 ± 0.05 V from that of the stack with no layer, for an unknown cause. So the zero of these shifts is unsure by about that much, and those from the blank were mostly more negative than the measured ones. This layer's mean shift is negative from the blank and positive from the stack with no layer, so the calculation doesn't show which way it moves a threshold.", "threshold_shift_of_all_cells_V": {"mean": -0.142, "standard_error": 0.07, "cells": 127, "mean_from_the_stack_with_no_layer": 0.121}, "r2SCAN": {"vacuum_step_hafnia_less_silica_eV": -2.69, "slab_gap_eV": 0.817, "highest_filled_state_shares": {"O": 0.95, "Si": 0.05, "Hf": 0.0, "Mo": 0.0, "Sc": 0.0}, "lowest_empty_state_shares": {"O": 0.37, "Si": 0.0, "Hf": 0.04, "Mo": 0.59, "Sc": 0.0}, "threshold_shift_V": 1.072, "largest_force_left_eV_per_angstrom": 0.103, "dopants": {"Mo": {"effective_coordination_number": 4.11, "oxygen_bond_angstrom": 1.793, "share_of_its_oxygens_on_Si": 0.16, "share_of_its_oxygens_on_Hf": 0.56}, "Sc": {"effective_coordination_number": 4.83, "oxygen_bond_angstrom": 2.079, "share_of_its_oxygens_on_Si": 0.18, "share_of_its_oxygens_on_Hf": 0.55}}, "Si_O_Si_bridges": 45, "oxygens_on_one_Si": 7, "O_O_bonds": 0}, "structure_from_the_learned_potentials": {"cell_angstrom": [10.5, 10.5, 31.0], "elements": "O O O O O O Si Si O Si Si O Si Si O O O Si O O O O O Si O Si O O O O O O Si O O Si Si Si O Si O O O O Si O O O Si O O Si Si Si O Si O O O Si O Si O O O Si O O O Si O O O Hf O Hf O O Hf O O O O O Hf Hf O O O O O O Hf O Hf O O O O Hf O O O O O O Hf Hf Hf Hf O O Hf O O O Hf Hf O O O Hf O O O Hf Hf Hf O Hf O O O Hf Hf O O Hf O O O O O Hf O O O O O Mo O O Mo O Mo Sc O O O Mo O O O O O O Sc Mo Mo O O O O", "tags": "01001011010111000000111110000110010111011001010100001110001000111111111121122112221212221211211211112221111212112222212221212222212112111211211111111111111111111111111111111", "positions_angstrom": [[6.141, 8.973, 7.744], [0.912, 3.752, 13.444], [9.391, 1.949, 9.504], [10.166, 5.298, 6.698], [0.915, 7.802, 10.339], [6.963, 2.756, 8.856], [8.349, 3.203, 9.606], [0.416, 9.945, 13.619], [1.742, 6.793, 5.926], [4.726, 8.731, 10.906], [8.683, 5.002, 7.304], [8.702, 0.676, 11.531], [7.86, 1.978, 12.099], [0.889, 0.52, 16.245], [5.403, 3.307, 6.898], [3.148, 7.397, 8.102], [1.824, 9.548, 8.427], [3.17, 6.574, 6.698], [3.683, 3.306, 8.876], [4.172, 9.455, 9.493], [4.071, 0.783, 13.336], [8.349, 2.197, 13.668], [8.967, 7.406, 11.156], [3.4, 3.286, 10.516], [4.38, 7.031, 10.88], [0.199, 6.823, 6.448], [8.494, 9.266, 7.02], [4.538, 7.1, 5.969], [6.724, 8.22, 5.448], [3.192, 1.76, 11.1], [1.08, 9.863, 15.109], [7.877, 6.436, 7.082], [0.592, 8.653, 9.014], [2.07, 4.118, 11.047], [10.077, 9.801, 9.497], [9.026, 0.427, 9.947], [0.029, 7.459, 11.641], [5.613, 0.365, 12.99], [7.638, 0.006, 9.258], [7.351, 7.251, 11.261], [6.693, 0.169, 14.23], [3.407, 5.007, 6.949], [8.854, 4.558, 8.877], [0.532, 6.012, 12.14], [5.357, 8.448, 6.387], [3.913, 4.034, 15.664], [4.016, 9.436, 6.729], [4.593, 4.291, 11.062], [8.147, 7.855, 6.238], [7.968, 3.675, 6.618], [6.979, 1.038, 6.91], [7.304, 10.127, 7.731], [2.942, 0.45, 12.146], [5.211, 5.676, 10.407], [6.292, 1.601, 12.139], [4.506, 4.257, 7.865], [0.11, 7.644, 7.85], [5.345, 5.358, 8.778], [6.455, 8.276, 10.446], [3.329, 9.028, 8.177], [9.567, 7.525, 5.47], [6.842, 2.643, 7.246], [8.111, 3.306, 11.217], [9.372, 10.354, 14.053], [3.224, 9.442, 11.641], [8.16, 0.79, 14.524], [3.798, 6.786, 15.938], [7.858, 4.259, 16.415], [6.774, 5.77, 10.886], [1.559, 4.805, 12.416], [0.242, 8.531, 12.846], [1.381, 0.442, 12.733], [10.34, 3.568, 25.55], [7.828, 5.957, 17.51], [0.744, 6.672, 19.584], [10.338, 10.258, 24.024], [5.089, 9.14, 23.737], [3.605, 2.62, 21.665], [4.919, 6.833, 21.49], [5.088, 6.418, 23.538], [5.089, 3.888, 23.728], [6.837, 3.569, 25.547], [3.418, 5.4, 21.999], [8.588, 9.143, 23.732], [4.175, 0.738, 17.525], [6.838, 5.007, 24.018], [10.341, 6.374, 25.49], [10.336, 1.125, 25.501], [6.83, 10.499, 21.766], [1.588, 9.138, 23.733], [10.241, 5.364, 21.932], [1.675, 4.202, 20.525], [1.588, 7.666, 25.121], [3.524, 10.338, 21.836], [3.34, 9.432, 20.031], [8.589, 3.893, 23.736], [0.333, 1.891, 15.595], [6.909, 7.644, 21.552], [5.324, 1.687, 16.294], [8.482, 6.333, 21.384], [5.096, 1.167, 23.54], [8.588, 6.421, 23.535], [3.336, 8.814, 25.552], [6.826, 5.154, 21.88], [4.012, 9.125, 17.955], [8.88, 10.401, 19.923], [4.929, 7.195, 18.14], [1.588, 2.419, 25.126], [6.399, 4.213, 20.007], [5.088, 7.667, 25.124], [8.174, 1.26, 16.11], [8.002, 5.313, 19.541], [10.341, 5.005, 24.018], [3.339, 6.372, 25.494], [1.593, 6.416, 23.536], [10.337, 8.816, 25.548], [3.338, 10.252, 24.023], [5.016, 1.308, 21.444], [6.838, 6.375, 25.492], [6.839, 8.816, 25.55], [8.59, 1.173, 23.54], [1.575, 2.436, 21.691], [1.59, 3.886, 23.732], [10.189, 0.04, 17.377], [3.34, 3.566, 25.549], [3.34, 5.004, 24.019], [8.588, 7.671, 25.12], [5.09, 2.421, 25.122], [3.341, 1.124, 25.493], [8.528, 1.397, 21.386], [1.585, 1.166, 23.543], [0.163, 7.91, 21.821], [10.071, 2.559, 21.637], [6.839, 10.259, 24.025], [5.911, 3.615, 16.463], [1.648, 1.782, 19.808], [3.492, 2.738, 18.098], [8.589, 2.42, 25.127], [1.578, 7.813, 17.26], [7.061, 10.397, 18.225], [6.843, 1.126, 25.501], [6.122, 3.208, 18.391], [10.245, 10.439, 21.892], [1.615, 6.139, 21.421], [2.827, 5.502, 13.342], [8.919, 7.94, 20.004], [9.832, 6.097, 17.3], [2.549, 5.28, 18.212], [6.764, 2.498, 21.086], [3.013, 5.437, 15.168], [2.978, 7.668, 21.039], [2.291, 0.664, 17.01], [8.538, 0.778, 17.862], [6.144, 4.83, 14.458], [1.044, 6.335, 17.844], [7.083, 9.008, 20.046], [1.257, 9.426, 19.664], [6.803, 7.669, 18.275], [5.567, 9.508, 12.165], [2.005, 3.34, 18.827], [5.049, 5.776, 19.78], [7.165, 7.16, 12.951], [0.666, 3.472, 17.776], [8.989, 5.099, 14.018], [7.667, 6.997, 15.687], [4.501, 0.646, 19.571], [10.32, 3.672, 15.0], [7.485, 5.948, 14.266], [10.296, 9.112, 20.599], [8.664, 2.168, 18.867], [5.084, 8.381, 20.068], [1.329, 5.278, 15.796], [5.76, 5.578, 17.234]]}, "structure_after_r2SCAN": {"cell_angstrom": [10.5, 10.5, 31.0], "elements": "O O O O O O Si Si O Si Si O Si Si O O O Si O O O O O Si O Si O O O O O O Si O O Si Si Si O Si O O O O Si O O O Si O O Si Si Si O Si O O O Si O Si O O O Si O O O Si O O O Hf O Hf O O Hf O O O O O Hf Hf O O O O O O Hf O Hf O O O O Hf O O O O O O Hf Hf Hf Hf O O Hf O O O Hf Hf O O O Hf O O O Hf Hf Hf O Hf O O O Hf Hf O O Hf O O O O O Hf O O O O O Mo O O Mo O Mo Sc O O O Mo O O O O O O Sc Mo Mo O O O O", "tags": "01001011010111000000111110000110010111011001010100001110001000111111111121122112221212221211211211112221111212112222212221212222212112111211211111111111111111111111111111111", "positions_angstrom": [[6.141, 8.973, 7.744], [0.942, 3.7, 13.414], [9.391, 1.949, 9.504], [10.166, 5.298, 6.698], [0.946, 7.78, 10.315], [6.963, 2.756, 8.856], [8.346, 3.202, 9.6], [0.397, 9.838, 13.542], [1.742, 6.793, 5.926], [4.718, 8.691, 10.878], [8.683, 5.002, 7.304], [8.696, 0.66, 11.52], [7.842, 1.953, 12.073], [0.866, 0.369, 16.138], [5.403, 3.307, 6.898], [3.148, 7.397, 8.102], [1.824, 9.548, 8.427], [3.17, 6.574, 6.698], [3.683, 3.306, 8.876], [4.172, 9.455, 9.493], [4.065, 0.715, 13.318], [8.337, 2.145, 13.647], [8.967, 7.34, 11.002], [3.395, 3.239, 10.499], [4.37, 7.0, 10.883], [0.199, 6.823, 6.448], [8.494, 9.266, 7.02], [4.538, 7.1, 5.969], [6.724, 8.22, 5.448], [3.194, 1.714, 11.096], [1.056, 9.69, 15.03], [7.877, 6.436, 7.082], [0.592, 8.653, 9.014], [2.032, 4.04, 10.98], [10.077, 9.801, 9.497], [9.027, 0.425, 9.936], [0.003, 7.379, 11.55], [5.608, 0.312, 12.954], [7.638, 0.006, 9.258], [7.356, 7.213, 11.174], [6.7, 0.091, 14.18], [3.407, 5.007, 6.949], [8.854, 4.558, 8.877], [0.467, 5.916, 12.039], [5.357, 8.448, 6.387], [3.948, 3.959, 15.446], [4.016, 9.436, 6.729], [4.561, 4.264, 11.064], [8.147, 7.855, 6.238], [7.968, 3.675, 6.618], [6.979, 1.038, 6.91], [7.304, 10.127, 7.731], [2.936, 0.389, 12.12], [5.188, 5.643, 10.405], [6.274, 1.569, 12.127], [4.506, 4.257, 7.865], [0.11, 7.644, 7.85], [5.345, 5.358, 8.778], [6.438, 8.233, 10.386], [3.329, 9.028, 8.177], [9.567, 7.525, 5.47], [6.842, 2.643, 7.246], [8.094, 3.291, 11.213], [9.369, 10.278, 14.002], [3.224, 9.382, 11.634], [8.162, 0.716, 14.458], [3.832, 6.698, 15.749], [7.912, 4.098, 16.318], [6.75, 5.724, 10.892], [1.518, 4.741, 12.331], [0.177, 8.43, 12.778], [1.367, 0.355, 12.694], [10.342, 3.418, 25.369], [7.872, 5.807, 17.361], [0.76, 6.55, 19.418], [10.34, 10.108, 23.843], [5.091, 8.99, 23.556], [3.594, 2.455, 21.507], [4.923, 6.686, 21.307], [5.09, 6.268, 23.357], [5.091, 3.738, 23.547], [6.838, 3.419, 25.366], [3.431, 5.251, 21.814], [8.59, 8.993, 23.55], [4.172, 0.633, 17.347], [6.84, 4.857, 23.837], [10.343, 6.224, 25.308], [10.338, 0.975, 25.32], [6.844, 10.349, 21.591], [1.589, 8.988, 23.552], [10.253, 5.242, 21.75], [1.674, 4.056, 20.349], [1.59, 7.516, 24.94], [3.54, 10.166, 21.652], [3.358, 9.286, 19.831], [8.591, 3.743, 23.554], [0.33, 1.742, 15.485], [6.913, 7.475, 21.383], [5.318, 1.591, 16.128], [8.472, 6.153, 21.205], [5.098, 1.017, 23.359], [8.59, 6.271, 23.354], [3.337, 8.664, 25.37], [6.815, 4.995, 21.714], [4.082, 9.004, 17.775], [8.899, 10.194, 19.761], [4.998, 7.079, 17.969], [1.59, 2.269, 24.945], [6.395, 4.053, 19.836], [5.09, 7.517, 24.943], [8.178, 1.174, 16.054], [8.013, 5.129, 19.385], [10.342, 4.855, 23.837], [3.341, 6.222, 25.312], [1.595, 6.265, 23.354], [10.339, 8.666, 25.367], [3.34, 10.102, 23.842], [5.009, 1.154, 21.267], [6.84, 6.225, 25.311], [6.841, 8.666, 25.369], [8.591, 1.023, 23.359], [1.558, 2.307, 21.504], [1.592, 3.736, 23.55], [10.166, -0.086, 17.277], [3.342, 3.416, 25.367], [3.341, 4.854, 23.837], [8.59, 7.521, 24.939], [5.092, 2.271, 24.941], [3.343, 0.974, 25.312], [8.529, 1.245, 21.168], [1.586, 1.016, 23.362], [0.247, 7.792, 21.692], [10.059, 2.404, 21.52], [6.841, 10.108, 23.844], [5.934, 3.513, 16.268], [1.584, 1.68, 19.613], [3.455, 2.618, 17.918], [8.591, 2.27, 24.946], [1.648, 7.706, 17.131], [7.064, 10.26, 18.106], [6.845, 0.976, 25.319], [6.102, 3.091, 18.209], [10.249, 10.286, 21.713], [1.632, 6.0, 21.229], [2.799, 5.485, 13.187], [8.956, 7.753, 19.885], [9.852, 6.054, 17.147], [2.546, 5.133, 18.095], [6.739, 2.346, 20.927], [3.023, 5.366, 14.996], [2.997, 7.515, 20.837], [2.262, 0.504, 16.916], [8.535, 0.66, 17.785], [6.229, 4.743, 14.302], [1.075, 6.226, 17.67], [7.113, 8.845, 19.898], [1.277, 9.295, 19.497], [6.865, 7.52, 18.163], [5.574, 9.458, 12.13], [1.961, 3.218, 18.624], [5.088, 5.648, 19.598], [7.253, 7.162, 12.873], [0.629, 3.4, 17.552], [9.056, 5.024, 13.936], [7.692, 6.889, 15.582], [4.469, 0.538, 19.391], [10.324, 3.566, 14.952], [7.551, 5.886, 14.127], [10.332, 8.936, 20.445], [8.661, 1.999, 18.891], [5.105, 8.253, 19.907], [1.36, 5.22, 15.698], [5.788, 5.464, 17.052]]}, "run_times": ["melt and quench of 2 cells with the learned potential PET-MAD, 64 runs (173 atoms): 3,276 to 6,754 s each on 4 vCPUs (AMD EPYC).", "r²SCAN relaxation, 128 runs (173 atoms): 110 to 1,056 s each on 16 vCPUs (AMD EPYC, Intel Xeon).", "HSE06 single point, 4 runs (173 atoms): 512 to 878 s each on 16 vCPUs (AMD EPYC, Intel Xeon)."]}